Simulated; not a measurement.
{"formula": "Cs2InTiBr6", "space_group": "C2/m", "property": "refractive index and optical absorption", "method": {"name": "r²SCAN+U+rVV10 by independent particles, moved to HSE06's gap, without excitons, local fields, phonons or spin–orbit coupling", "program": "dft", "known_error": "We have no test on magnets, and in our tests on 54 other crystals with direct gaps over 1.2 eV, it missed the refractive index measured below the gap by 3% on average."}, "notes": ["In a magnet one shift for all transitions is crude, and those within an ion's own shell, which colour many such crystals, are missing.", "Spin–orbit coupling, which is left out, may change the gap and this spectrum.", "HSE06 can hold up moments and open a false gap in a compound that is really a metal, as many with one d electron or a mixed valence are.", "The onsets share the error of HSE06's gap. In our tests on 44 magnetic insulators of 3d metals, HSE06 missed the measured gap, mostly an edge of absorption, by 0.7 eV on average, and was usually too wide.", "Coordinates of k are in the reciprocal axes of the conventional cell.", "The remaining notes are on the crystal's structure and ground state.", "In our tests on five chlorides and bromides, the gap in r²SCAN with a U was up to 1.5 eV too narrow.", "r²SCAN+U+rVV10 can choose the wrong magnetic order, or give one to a crystal that really has none.", "A U can give moments to a compound with one d electron that really has none, as it does the metal SrVO₃, and VO₂, whose ions really pair.", "With a U, an order of the d orbitals can distort a crystal far more than it really does."], "values": {"refractive_index_at_long_wavelengths": 1.93, "electronic_permittivity": 3.71, "refractive_index_at_589_nm": 2.06, "refractive_index_at_589_nm_by_polarisation": {"along a": 2.0, "along b": 2.01, "perpendicular to the ab plane": 2.16}, "birefringence_at_long_wavelengths": 0.077, "birefringence_at_589_nm": 0.165, "abbe_number": null, "onset_of_direct_absorption_at_1_per_μm_eV": 2.27, "onset_above_band_gap_eV": 0.12, "onset_of_direct_absorption_at_10_per_μm_eV": 3.4, "direct_absorption_at_589_nm_per_μm": 0, "efficiency_of_an_ideal_solar_cell_0.5_μm_thick_by_direct_absorption_percent": 14.9}, "structure": {"cell": {"a": 13.382, "b": 7.607, "c": 15.568, "beta": 107.73}, "sites": [["Cs", "4i", 0.1312, 0, 0.3949], ["Cs", "4i", 0.2997, 0, 0.9056], ["In", "4i", 0.4165, 0, 0.2437], ["Ti", "2a", 0, 0, 0], ["Ti", "2d", 0, 0.5, 0.5], ["Br", "4i", 0.1958, 0, 0.1], ["Br", "4i", 0.3716, 0, 0.599], ["Br", "8j", 0.04, 0.2373, 0.8959], ["Br", "8j", 0.1149, 0.2582, 0.6021]], "relaxed_in": "r²SCAN+U+rVV10 (U = 1.4 eV on Ti)", "starting_structure": "a calculated one from the Alexandria database"}, "ground_state": {"method": "r²SCAN+U+rVV10", "program": "dft", "energy_above_hull_meV_per_atom": 51, "magnetic_order": "ferrimagnetic", "kind_of_order_is_decided_in_this_method": false}, "notes_on_the_results": {"notes": ["Every transition is moved up by 0.74 eV, which makes the least direct gap 2.15 eV, as in HSE06. That is also its band gap.", "The transition across r²SCAN+U+rVV10's least direct gap, at the zone-boundary point k = (1, 0, 0), is weak: its Kane energy 2|p|²/m is 0.04 eV, as a mean over polarisations. The first transition at that point whose mean Kane energy is 1 eV or more lies 1.10 eV higher.", "Some polarisation reaches 1 per μm at 2.21 eV, and at 2.66 eV all of them do, a spread of 0.45 eV. The first polarisation lies nearly perpendicular to the ab plane and the last at 18° from c, 29° apart.", "Up to 9 eV, the mean ε₂, smoothed by 0.1 eV, has 6 peaks, of which the lowest in energy and the most prominent are 0.38 at 2.4 eV, 3.0 at 4.1 eV, 3.3 at 6.5 eV and 2.9 at 7.1 eV.", "The mean index rises by 0.0657 from 656 to 486 nm, for an Abbe number of 16.1, which doesn't count, since the crystal absorbs at or near those wavelengths.", "Sunlight (AM1.5G) offers 11.5 mA/cm² above the band gap of 2.15 eV, of which a film 500 nm thick on a mirror, with no reflection at its front, absorbs 8.8. With only the radiative loss of a perfect absorber with that gap, a film's efficiency would be 14.9%.", "The remaining notes are on the crystal's structure and ground state.", "The crystal's relaxation began in space group R-3m with 20 atoms in the primitive cell, and didn't keep that symmetry.", "The magnetic order is undecided, since the lowest states are too close to rank with confidence. Its opposed Ti moments are equal, as in an antiferromagnet, and it counts as ferrimagnetic only because no symmetry relates their sites. The spins lie 7.6 Å or more apart and hardly couple, so they would be paramagnetic at all but the lowest temperatures."]}, "run_times": {"this_property": ["HSE06 single point with band energies (20 atoms, 15 k-points, bands at 6 k-points, spin-polarised): 86 s on 32 vCPUs (Intel Xeon).", "r²SCAN+U+rVV10 single point with independent-particle optics (20 atoms, 64 k-points, 222 bands, k·p interpolation between the k-points, spin-polarised): 1.8 min on 16 vCPUs (Intel Xeon).", "r²SCAN+U+rVV10 single point with independent-particle optics (20 atoms, 64 k-points, 1 k-point for the optics, 45 empty bands, spin-polarised): 88 s on 16 vCPUs (Intel Xeon).", "Together these used 98 vCPU-minutes."]}}